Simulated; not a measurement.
{"formula": "CaLa2Ga2", "space_group": "P4/mbm", "property": "orbital make-up of the electronic states", "method": {"name": "r²SCAN, with Löwdin's projections of the states", "program": "our DFT code", "known_error": "In our tests on 61 crystals, our DFT code and VASP agreed within 0.05 eV on a centre and 1 point on a share nine times in ten, but another choice of orbitals often changes a share by 10 to 60% of itself, and typically moves a centre by 0.1 eV, or by 0.3 for an early metal's d and 0.7 for a metal's p."}, "notes": ["Our DFT code projects the states on free atoms' orbitals, made orthogonal by Löwdin's method, and our own script averages over energy, so counts and shares are approximate.", "A shell's centre is the mean energy of the middle 80% of its filled states, over all its element's atoms, and its marks are the means around their 10% and 90% points. Its count includes its share of the bonds, so a formally empty shell has one too.", "Energies are from the Fermi level, and states are counted down to −12 eV, or −17 for La 5d, Ga 4s and Ga 4p. A shell may have gaps between its marks, so its centre is a mean and needn't be a level. Weight in a distant band can pull a mark far out, and the centre too.", "Densities of states are of both spins, and are converged to about 5%, except beside narrow peaks and in dips. Those at the Fermi level are averaged over about 0.1 eV, so beside a steep edge they take in its tail.", "The rest of the states lies in shells that aren't named, such as most elements' outer s, or in no orbital, as between the atoms. Most metals' empty p shells aren't projected on, so their neighbours' counts and shares take in part of that weight.", "The empty d shell of Ca is projected on for the shares, and not for the counts.", "The d shells of Ca and La are wide enough to take in part of the neighbours' states, so their weight in the filled states and at the Fermi level can be too high.", "The f shell of La is empty in the free atom, so its count is mixed in from other states, and its weight in the filled states and at the Fermi level depends much on the projection.", "The remaining notes are on the crystal's structure and ground state.", "r²SCAN can give a metal moments that are too large, or that the real one lacks, and can choose the wrong order."], "caution": "The crystal's structure or ground state is in some doubt; see the notes after the results.", "values": {"filled_shells": {"La 5d": {"electrons_per_atom": 2.2, "centre_eV": -1.21, "lower_mark_eV": -4.9, "upper_mark_eV": -0.2}, "La 4f": {"electrons_per_atom": 0.1, "centre_eV": -0.66, "lower_mark_eV": -3.1, "upper_mark_eV": -0.1}, "Ga 4s": {"electrons_per_atom": 1.2, "centre_eV": -5.57, "lower_mark_eV": -6.7, "upper_mark_eV": -3.8}, "Ga 4p": {"electrons_per_atom": 2.4, "centre_eV": -1.0, "lower_mark_eV": -3.4, "upper_mark_eV": -0.2}}, "states_at_the_fermi_level_per_eV_per_atom": 0.84, "mean_states_per_eV_per_atom_in_ranges_from_the_fermi_level": {"−1.5 to 0 eV": 1.01, "−0.3 to 0 eV": 1.3, "0 to 0.3 eV": 0.63, "0 to 1.5 eV": 0.84}, "shares_at_the_fermi_level_percent": {"La 5d": 44, "Ga 4p": 36, "Ca 3d": 11, "La 4f": 5, "the rest": 5}, "states_at_the_fermi_level_per_eV_per_atom_of_its_element": {"Ca 3d": 0.45, "La 5d": 0.92, "La 4f": 0.096, "Ga 4s": 0.008, "Ga 4p": 0.76}}, "structure": {"cell": {"a": 8.153, "c": 4.476}, "sites": [["Ca", "2a", 0, 0, 0], ["La", "4h", 0.1725, 0.6725, 0.5], ["Ga", "4g", 0.3845, 0.8845, 0]], "relaxed_in": "r²SCAN", "starting_structure": "a calculated one from the Alexandria database"}, "ground_state": {"method": "r²SCAN", "program": "our DFT code", "energy_above_hull_meV_per_atom": 41, "magnetic_order": "ferromagnetic", "kind_of_order_is_decided_in_this_method": false}, "notes_on_the_results": {"notes": ["Within 1.5 eV of the Fermi level the density of states, per eV and atom and averaged over about 0.1 eV, is highest (1.64) at −0.30 eV. It stays above half of that from −0.88 to +0.03 eV. Within 1.5 eV of the Fermi level it is lowest (0.51) at the lower end of that range.", "The remaining notes are on the crystal's structure and ground state.", "The magnetic order is undecided, since a rougher run with opposed spins, which are slight within the atomic spheres, ended near or below parallel spins and wasn't followed up."]}, "run_times": {"this_property": ["Our DFT code, r²SCAN single point with density of states, 2 runs (10 atoms, 200 k-points, 960-point k-mesh for the density of states, spin-polarised): 51 to 61 s each on 16 vCPUs (AMD EPYC).", "Of these, the runs added for the analysis of the shells (methods run: r²SCAN) used 14 vCPU-minutes.", "Of these, the runs added for the analysis of the Fermi level (methods run: r²SCAN) used 16 vCPU-minutes.", "A calculation may also rest on runs that weren't added for it."]}}